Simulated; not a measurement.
{"formula": "RbAm2Cl8", "space_group": "C2/m", "property": "Bader charges", "method": {"name": "r²SCAN+rVV10, with Bader's analysis of the density", "program": "our DFT code", "known_error": "In our tests on over 100 crystals, our DFT code's and VASP's mean charges of an element differed by 0.01 e in the median, and by about 0.3 e at most, in perchlorates, where our DFT code's match a calculation with all the electrons."}, "notes": ["Sites are numbered by element in the order of the structure's list, and are given only where an element's atoms differ by 0.05 e or more.", "A Bader charge is not an oxidation state: in a salt it's usually smaller, and in an alloy it also counts how the atoms share the space.", "Our own script averages the atoms' charges, and gives any maximum of the density on a bond between two like atoms of a non-metal or metalloid to those atoms.", "Electrons between the atoms, as in an electride, count as an atom's unless the density has a maximum there.", "The values leave out spin–orbit coupling.", "The remaining notes are on the crystal's structure and ground state.", "Nearly all the compounds of Am from which the hull is built are copies of like elements' compounds, so a missing competing phase is likelier than usual.", "A partly filled 5f shell has several states in r²SCAN, and a calculation can end in one that is up to 0.1 eV per atom above the lowest, with another gap and another ranking of the magnetic orders. In our tests against measurement, r²SCAN bound trivalent americium too weakly, by about 0.8 eV for each Am atom, and tetravalent by 0.4. So it can make americium divalent where it really isn't.", "r²SCAN+rVV10 can give a metal moments that are too large, or that the real one lacks, and can choose the wrong order."], "caution": "The crystal's structure or ground state is in some doubt; see the notes after the results.", "values": {"mean_charges_e": {"Rb": 0.88, "Am": 2.11, "Cl": -0.64}, "charges_of_unlike_sites_e": {"Cl1": -0.66, "Cl2": -0.6, "Cl3": -0.64}, "mean_basin_volumes_Å3": {"Rb": 26.5, "Am": 18.2, "Cl": 27.4}}, "structure": {"cell": {"a": 8.438, "b": 12.694, "c": 5.349, "beta": 100.32}, "sites": [["Rb", "2a", 0, 0, 0], ["Am", "4h", 0, 0.3219, 0.5], ["Cl", "4g", 0, 0.2607, 0], ["Cl", "4i", 0.3979, 0, 0.2164], ["Cl", "8j", 0.1917, 0.1368, 0.5774]], "relaxed_in": "r²SCAN+rVV10", "starting_structure": "a guess, made by putting other elements into another crystal's structure, with its cell estimated from like compounds, by learned potentials and a fit to DFT's volumes"}, "ground_state": {"method": "r²SCAN+rVV10", "program": "our DFT code", "energy_above_hull_meV_per_atom": 11, "magnetic_order": "ferromagnetic"}, "notes_on_the_results": {"notes": ["The remaining notes are on the crystal's structure and ground state.", "The ground state's moments on americium are the spins alone, without the orbital moments that spin–orbit coupling brings. The real moments on americium, and their order, may be quite different, or they may vanish.", "r²SCAN puts the filled 5f levels of americium too high and the empty ones too low, which can close a gap, and then makes its magnetic order unreliable. Such salts are usually insulators, so the real crystal may well have a gap.", "Spin–orbit coupling takes the ground state's density of states at the Fermi level from 0.62 to 0.78 per eV per atom. So large a change may come from a sharp peak, and is then unreliable."]}, "run_times": {"this_property": ["Our DFT code, r²SCAN+rVV10 single point with Bader charges (11 atoms, 324 k-points, spin-polarised): 70 s on 16 vCPUs (Intel Xeon)."]}}